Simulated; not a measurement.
{"formula": "Ca5PoSe4", "space_group": "I4/m", "property": "spin–orbit splittings at the band edges", "method": {"name": "r²SCAN with spin–orbit coupling", "program": "dft", "known_error": "In our tests on 11 semiconductors with no atom heavier than tellurium, r²SCAN's split-off energies were typically 5% under the measured ones (in Carrier and Wei, arXiv:cond-mat/0403409), while its gaps are usually too narrow, and its spin splittings have had only one test against measurement (Sakano et al., arXiv:1205.3005)."}, "notes": ["The bands, and so the gap, were made self-consistent with spin–orbit coupling, with no atom moved.", "The crystal has an inversion, which with time reversal keeps every level twofold, so no band's spins are split.", "Coordinates of k are in the reciprocal axes of the conventional cell.", "The remaining notes are on the crystal's structure and ground state.", "Nearly all the compounds of Po from which the hull is built are copies of like elements' compounds, so a missing competing phase is likelier than usual.", "Without spin–orbit coupling, the gap in r²SCAN+rVV10 of a compound of Pb, Bi or Po can be far wider than the real one, as it is in PbTe and Bi₂Te₃.", "With spin–orbit coupling a gap in r²SCAN+rVV10 is usually too narrow, so it needn't be nearer the real one than the gap without."], "structure": {"cell": {"a": 9.529, "c": 6.056}, "sites": [["Ca", "2a", 0, 0, 0], ["Ca", "8h", 0.1866, 0.3935, 0], ["Po", "2b", 0, 0, 0.5], ["Se", "8h", 0.1034, 0.6986, 0]], "relaxed_in": "r²SCAN+rVV10", "starting_structure": "a guess, made by putting other elements into another crystal's structure, with its cell estimated from like compounds, by learned potentials and a fit to DFT's volumes"}, "values": {"r²SCAN_gap_without_the_coupling_eV": 2.25, "r²SCAN_gap_with_the_coupling_eV": 1.86, "valence_top_at": "Γ", "conduction_bottom_at": "zone-boundary point k = (0.5, 0.5, 0)", "valence_spin_splitting_meV": 0, "valence_spin_splitting_coefficient_α_eV_Å": 0, "conduction_spin_splitting_meV": 0, "conduction_spin_splitting_coefficient_α_eV_Å": 0}, "ground_state": {"method": "r²SCAN+rVV10", "program": "dft", "energy_above_hull_meV_per_atom": 36, "magnetic_order": "none"}, "notes_on_the_results": {"notes": ["Without the coupling, the valence edge at Γ has three levels within 47 meV. With it, the second pair of levels there lies 40 meV lower than the first, and the third 1.08 eV lower. The closest fit to one threefold level has a split-off energy of 1.06 eV. That doesn't count as a value, since without the coupling another level lies 1.46 eV lower, and the coupling here may be strong enough to mingle the two.", "Without the coupling, the conduction edge isn't a threefold level that lies clear of the other bands, so it gets no split-off energy."]}, "run_times": {"this_property": ["r²SCAN single point, 2 runs (10 atoms): 9 s (32 k-points) and 52 s (160 k-points) on 4 vCPUs (Intel Xeon).", "r²SCAN single point with band energies, 5 runs (10 atoms, 32 k-points): from 13 s (bands at 7 k-points) to 46 s (bands at 45 k-points) on 4 vCPUs (Intel Xeon), summing to 2.7 min.", "r²SCAN+SOC single point with band energies (10 atoms, 32 k-points, with a search for the band edges over many further k-points): 2.8 min on 16 vCPUs (Intel Xeon).", "Together these used 59 vCPU-minutes."]}}